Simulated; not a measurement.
{"formula": "CaTe2", "space_group": "Pa-3", "property": "relaxed structure and formation energy", "method": {"name": "r²SCAN+rVV10", "program": "dft"}, "notes": ["A learned potential took the relaxation's first steps, and DFT finished it. No distortion of lower symmetry was looked for, except any that an order of spins or orbitals brings, so the crystal may be unstable against one.", "The values with spin–orbit coupling rest on a further run, with no atom moved. All the others leave it out.", "The hull is built from a list of measured and predicted phases of these elements, in the same method. Most of those were relaxed by a learned potential and then loosely by DFT, which in a few left the potential's cell as it was.", "The formation energy is relative to fcc Ca and trigonal Te.", "The gap in r²SCAN+rVV10 is typically 20 to 30% too narrow, by our tests.", "With spin–orbit coupling a gap in r²SCAN+rVV10 is usually too narrow, so it needn't be nearer the real one than the gap without."], "values": {"formation_energy_eV_per_atom": -1.199, "energy_above_hull_meV_per_atom": 86, "cohesive_energy_eV_per_atom": 3.61, "band_gap_eV": 2.03, "gap_is_direct": false, "least_direct_gap_eV": 2.08, "density_g_per_cm3": 4.61, "volume_Å3_per_atom": 35.47, "magnetic_order": "none", "formation_energy_with_spin_orbit_eV_per_atom": -1.192, "band_gap_with_spin_orbit_eV": 1.91, "least_direct_gap_with_spin_orbit_eV": 1.94, "dimensions_of_bonding": 3, "is_polar": false, "nearest_neighbours_Å": {"Te–Te": 2.77, "Ca–Te": 3.17}, "neighbours": {"Ca": "6 Te at 3.17 Å [CaTe₆ octahedron, angles 86 to 94°]", "Te": "1 Te at 2.77 Å and 3 Ca at 3.17 Å"}, "lowest_mixture_of_other_formulas": [{"formula": "CaTe", "space_group": "Fm-3m", "share_of_atoms": 0.667, "formation_energy_eV_per_atom": -1.927, "structure_is_from": "the Materials Project"}, {"formula": "Te", "share_of_atoms": 0.333}], "energy_above_that_mixture_meV_per_atom": 86}, "structure": {"cell": {"a": 7.522}, "sites": [["Ca", "4a", 0, 0, 0], ["Te", "8c", 0.3937, 0.3937, 0.3937]], "relaxed_in": "r²SCAN+rVV10", "before_relaxation": {"source": "a guess, made by putting other elements into another crystal's structure, and relaxing or resizing it with learned potentials", "space_group": "Pa-3", "cell": {"a": 7.551}, "sites": [["Ca", "4a", 0, 0, 0], ["Te", "8c", 0.3945, 0.3945, 0.3945]]}}, "notes_on_the_results": {"notes": ["Through its 6 Te, Ca shares corners with 12 Ca (Ca–Te–Ca 114°).", "Another structure of this formula, one built by analogy with a form of BaTe₂, in space group I4/mcm, lies 40 meV per atom below the crystal. That structure has a formation energy of −1.239 eV per atom and 30.9 Å³ per atom, and is listed with 6 atoms in its primitive cell. On its own mesh of k-points, that structure's gap is 0.3 eV in r²SCAN+rVV10 (a full calculation, which looks between those k-points, may find it up to 1 eV narrower, or closed).", "The relaxed crystal is itself among the listed phases, one built by analogy with a form of MgTe₂.", "No moments survive from a start with parallel spins.", "The band gap is indirect, from a point near k = (0.36, 0.03, 0.33) to a point near k = (0.27, 0.27, 0.27). At their nearest, the two edges' k-points lie 0.22 Å⁻¹ apart. The least direct gap lies at a point near k = (0.36, 0.14, 0.33). Here k is in the reciprocal axes of the conventional cell."], "on_the_method": {"known_error": "On compounds with a large volume per atom in our tests, it missed measured formation enthalpies by 0.06 eV per atom and volumes by 1.7% on average. Its competing phases and elements may have used any of our builds. Put on one zero, their energies agreed within 0.13 meV per atom in nine of ten, but about one magnetic run in fifty ended in another state."}}, "run_times": {"relaxation_and_ground_state": ["The learned potential PET-MAD, first guess at the structure, which DFT may not use (12 atoms): 11 s on 4 vCPUs (AMD EPYC).", "r²SCAN+rVV10 single point, 2 runs (12 atoms, 3×3×3 k-mesh): 4 s and 7 s (spin-polarised) on 4 vCPUs (AMD EPYC).", "r²SCAN+rVV10 relaxation (12 atoms, 3×3×3 k-mesh, 5 steps): 7 s on 4 vCPUs (AMD EPYC).", "r²SCAN+rVV10 relaxation (12 atoms, 5×5×5 k-mesh, 2 steps): 6 s on 16 vCPUs (Intel Xeon).", "r²SCAN+rVV10 single point with band energies, 3 runs (12 atoms, 3×3×3 k-mesh): from 7 s (bands at 17 k-points) to 8 s (bands at 15 k-points) on 4 vCPUs (AMD EPYC), summing to 23 s.", "r²SCAN+rVV10+SOC single point with band energies, 2 runs (12 atoms, 3×3×3 k-mesh): 16 s (bands at 11 k-points) and 20 s (with a search for the band edges over many further k-points) on 16 vCPUs (Intel Xeon).", "Together these used 15 vCPU-minutes."]}}